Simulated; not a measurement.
{"formula": "Na2Mn2Br7", "space_group": "C2/m", "property": "effective masses", "method": {"name": "r²SCAN+U+rVV10 without spin–orbit coupling or phonons, as the bare bands' conductivity masses, averaged over each edge's carriers at 300 K", "program": "The DFT code and BoltzTraP2 26.3.1", "known_error": "We have no test on magnets, whose masses depend strongly on the functional and the U."}, "notes": ["A carrier's mass is the harmonic mean over directions.", "The distance to the next band is the least at one k-point, among the states within 0.1 eV of the edge.", "A density-of-states mass is that of one band with both spins which would hold as many carriers.", "The moments are held in their order, which a real crystal may have lost at 300 K. Another order, even of nearly the same energy, can halve or double a heavy mass.", "These masses can depend strongly on the U, and with the same U two codes differed by a quarter in one of our tests. Real carriers in such a crystal may hop as small polarons, which are left out.", "Coordinates of k are in the reciprocal axes of the conventional cell.", "The remaining notes are on the crystal's structure and ground state.", "In our tests on five chlorides and bromides, the gap in r²SCAN with a U was up to 1.5 eV too narrow.", "r²SCAN+U+rVV10 can choose the wrong magnetic order, or give one to a crystal that really has none."], "caution": "Some of these results are doubtful; see the notes after them.", "values": {"electron_mass_mₑ": 1.1, "electron_masses_by_direction_mₑ": {"at 9° from [10−1]": 0.58, "along b": 1.3, "at 2° from [101]": 3.0}, "electron_density_of_states_mass_mₑ": 1.1, "effective_density_of_conduction_states_at_300_K_per_cm3": 2.7e+19, "conduction_bottom_at": "zone-boundary point k = (0, 1, 0)", "distance_to_the_next_conduction_band_of_its_spin_eV": 4.76, "distance_to_the_conduction_bottom_of_the_other_spin_eV": 3.19, "hole_mass_mₑ": 2.2, "hole_masses_by_direction_mₑ": {"at 22° from [10−1]": 1.3, "at 12° from [101]": 2.7, "along b": 5.3}, "hole_density_of_states_mass_mₑ": 2.8, "effective_density_of_valence_states_at_300_K_per_cm3": 1.2e+20, "valence_top_at": "near k = (0.33, 0, −0.15)", "distance_to_the_next_valence_band_of_its_spin_eV": 0.01, "distance_to_the_valence_top_of_the_other_spin_eV": 0.15}, "structure": {"cell": {"a": 8.273, "b": 12.295, "c": 6.912, "beta": 94.65}, "sites": [["Na", "4g", 0, 0.3007, 0], ["Mn", "4i", 0.2831, 0, 0.3767], ["Br", "2c", 0, 0, 0.5], ["Br", "4i", 0.4172, 0, 0.7338], ["Br", "8j", 0.2392, 0.1854, 0.2463]], "relaxed_in": "r²SCAN+U+rVV10 (U = 1.7 eV on Mn)", "starting_structure": "a calculated one from the Alexandria database"}, "ground_state": {"method": "r²SCAN+U+rVV10", "program": "dft", "energy_above_hull_meV_per_atom": 115, "magnetic_order": "ferromagnetic", "kind_of_order_is_decided_in_this_method": false}, "notes_on_the_results": {"notes": ["The gap of these bands, 0.37 eV, is well under HSE06's, 0.76, so their edges may be other states than the real ones, or have other shapes.", "The real crystal may be a metal, without these band edges.", "The remaining notes are on the crystal's structure and ground state.", "The magnetic order is undecided, since the lowest states are too close to rank with confidence.", "The gap depends on the order: in r²SCAN+U+rVV10 and on the same k-points, another state, with opposed spins and no net moment, has a gap that is 0.24 eV wider."]}, "run_times": {"this_property": ["r²SCAN+U+rVV10 single point with band energies, 7 runs (11 atoms, 160 k-points, spin-polarised): from 9 s (bands at 2 k-points) to 57 s (bands at 167 k-points) on 16 vCPUs (Intel Xeon), summing to 4.2 min.", "BoltzTraP2, band interpolation and Boltzmann transport (11 atoms, 8 bands, 717 irreducible k-points): 21 s on 4 vCPUs (Intel Xeon).", "Together these used 68 vCPU-minutes."]}}